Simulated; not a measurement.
{"formula": "Sc4MgAg", "space_group": "P4/mmm", "property": "plasma frequency and Fermi velocity", "method": {"name": "r²SCAN", "program": "The DFT code and BoltzTraP2 26.3.1", "known_error": "In our tests on 28 metals, its plasma frequencies missed the measured ones by 13% in the median and were mostly too high, most of all in the magnets Fe and FeSn, at 1.7 and 2.6 times the measured."}, "notes": ["BoltzTraP2 interpolated the bands from 360 irreducible k-points. The sums over the Fermi surface are at 300 K, without spin–orbit coupling. The plasma frequency is Drude's, unscreened. All electrons are taken to have one mean free path λ, which isn't calculated. Correlations that make electrons heavier are left out.", "These are the figures of the magnetic order that is given, and can change much with that order.", "The remaining notes are on the crystal's structure and ground state.", "r²SCAN can give a metal moments that are too large, or that the real one lacks, and can choose the wrong order."], "caution": "The crystal's structure or ground state is in some doubt; see the notes after the results.", "values": {"plasma_frequency_eV": 3.12, "rms_fermi_velocity_1e5_m_per_s": 3.57, "resistivity_times_mean_free_path_1e-16_ohm_m2": 19.0, "lowest_plasma_frequency_eV": 2.57, "highest_plasma_frequency_eV": 3.37, "resistivity_times_mean_free_path_along_best_axis_1e-16_ohm_m2": 16.6, "resistivity_times_mean_free_path_along_worst_axis_1e-16_ohm_m2": 26.5, "spin_polarisation_of_current_percent": -31}, "structure": {"cell": {"a": 3.367, "c": 12.098}, "sites": [["Sc", "2g", 0, 0, 0.3552], ["Sc", "2h", 0.5, 0.5, 0.1745], ["Mg", "1a", 0, 0, 0], ["Ag", "1d", 0.5, 0.5, 0.5]], "relaxed_in": "r²SCAN", "starting_structure": "a calculated one from the Alexandria database"}, "ground_state": {"method": "r²SCAN", "program": "dft", "energy_above_hull_meV_per_atom": 20, "magnetic_order": "ferromagnetic", "kind_of_order_is_decided_in_this_method": false}, "notes_on_the_results": {"notes": ["The plasma frequency is 3.37 eV in the ab plane and 2.57 along c, with a root mean square of 3.12.", "The resistivity times λ is 16.6 × 10⁻¹⁶ Ω m² in the ab plane and 26.5 along c, with a harmonic mean of 19.0.", "The mean plasma frequency is 1.83 eV for the majority spin and 2.53 eV for the minority spin, which add in squares. In these sums the two spins have 0.28 and 0.39 states per eV and atom, with root-mean-square velocities of 3.26 and 3.77 × 10⁵ m/s. With one relaxation time, the current's spin polarisation is 31%, in favour of the minority spin.", "The remaining notes are on the crystal's structure and ground state.", "The magnetic order is undecided, since the lowest states are too close to rank with confidence."]}, "run_times": {"this_property": ["r²SCAN single point with band energies, 5 runs (6 atoms, 676 k-points, spin-polarised): from 6 s (bands at 70 k-points) to 16 s (bands at 320 k-points) on 16 vCPUs (AMD EPYC), summing to 59 s.", "BoltzTraP2, band interpolation and Boltzmann transport, 3 runs (6 atoms): from 6 s (13 bands, 162 irreducible k-points) to 9 s (13 bands, 360 irreducible k-points) on 4 vCPUs (AMD EPYC), summing to 22 s.", "Together these used 17 vCPU-minutes."]}}